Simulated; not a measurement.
{"formula": "BaSn2F6", "space_group": "C2/c", "property": "elastic stiffness", "method": {"name": "r²SCAN, from the stresses under strains of about 1% with the atoms relaxed, at 0 K", "program": "dft", "known_error": "In our tests of r²SCAN on semiconductors and insulators without moments, the bulk modulus was typically 6% from the measured one (167 crystals), and the shear modulus 4%, mostly too high (57)."}, "notes": ["The constants are the independent ones, in Voigt's notation, with x along a and y in the plane of a and b.", "The first three moduli are a polycrystal's, as Hill's means of Reuss's and Voigt's bounds, and they give the sound speeds and the Debye temperature. The hydrostatic bulk modulus is a single crystal's, in the limit of zero pressure. The minimum conductivity is Cahill's estimate of what vibrations alone would carry in the same solid fully disordered, at high temperature, and isn't the crystal's.", "An elastically stable crystal can still have unstable vibrations.", "The values leave out spin–orbit coupling.", "The remaining notes are on the crystal's structure and ground state.", "The gap of a halide in r²SCAN is typically 25 to 35% too narrow, by our tests."], "caution": "Some of these results are doubtful; see the notes after them.", "structure": {"cell": {"a": 11.934, "b": 8.185, "c": 8.412, "beta": 126.37}, "sites": [["Ba", "4e", 0, 0.1396, 0.25], ["Sn", "8f", 0.1615, 0.4064, 0.7434], ["F", "8f", 0.0866, 0.3648, 0.1184], ["F", "8f", 0.14, 0.0066, 0.6082], ["F", "8f", 0.1941, 0.3821, 0.5268]], "relaxed_in": "r²SCAN", "starting_structure": "a calculated one from the Alexandria database"}, "values": {"bulk_modulus_GPa": 25.7, "shear_modulus_GPa": 11.1, "young_modulus_GPa": 29.1, "poisson_ratio": 0.31, "elastically_stable": true, "elastic_constants_GPa": {"C11": 62.4, "C12": 14.4, "C13": 16.3, "C22": 27.9, "C23": 19.4, "C33": 59.0, "C44": 10.1, "C55": 9.5, "C66": 15.3, "C15": 2.6, "C25": -4.7, "C35": 6.6, "C46": -6.2}, "density_g_per_cm3": 4.91, "hydrostatic_bulk_modulus_GPa": 23.6, "bulk_modulus_bounds_GPa": [23.6, 27.7], "shear_modulus_bounds_GPa": [8.6, 13.6], "universal_anisotropy_index": 3.1, "bulk_over_shear_modulus": 2.31, "young_moduli_along_x_y_z_GPa": [52.1, 14.5, 34.3], "linear_compressibilities_along_x_y_z_per_TPa": [7.39, 31.7, 3.19], "longitudinal_sound_speed_km_per_s": 2.87, "transverse_sound_speed_km_per_s": 1.5, "mean_sound_speed_km_per_s": 1.68, "debye_temperature_K": 190, "minimum_lattice_thermal_conductivity_W_per_m_K": 0.47}, "ground_state": {"method": "r²SCAN", "program": "dft", "energy_above_hull_meV_per_atom": 0, "magnetic_order": "none"}, "notes_on_the_results": {"notes": ["The crystal is so anisotropic that its polycrystal's shear modulus, and what follows from that, is only a rough guide."]}, "run_times": {"this_property": ["r²SCAN relaxation in a fixed cell for the elastic constants, 9 runs (18 atoms, 60 k-points): from 13 s (4 steps) to 45 s (6 steps) on 16 vCPUs (AMD EPYC), summing to 3.6 min."]}}